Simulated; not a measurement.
{"material": "amorphous SiO₂/largely crystalline HfO₂ with an oxide layer of 50% Ce and 50% W", "family": "dipole layers between amorphous silica and largely crystalline hafnia", "design": {"dopant": "Ce", "codopant": "W", "share": 50}, "added_cations_1e14_per_cm2": {"Ce": 3.63, "W": 3.63}, "method": "Learned potentials made this structure. NEP89 quenched the two films, and PET-MAD relaxed them, and then, with every mass set to 25 u, melted the middle of the stack at 5000 K, held it at 3200 K for 4.5 ps, cooled it to 1400 K in 9 ps and then to 100 K, and relaxed it. r²SCAN at 500 eV (PAW, Γ point, dipole correction) then relaxed it for up to 12 steps, towards 0.12 eV/Å. Atoms tagged 0 stayed where the potentials put them, and those tagged 2 moved as one body. The undoped stacks' and crystalline oxides' values were calculated beforehand in the DFT code, with the same PAW files. A threshold shift is the vacuum step of a blank, which is the same stack with a layer of HfO₂, less this stack's.", "check_against_measurements": "This method missed its check: for six elements, differences between mean shifts were 0.32 V off, where 0.25 was allowed and predicting no change gives 0.44. That supports a large change's direction, and not its size. The other quantities are unchecked. No measured shift was compared for Ce. No measured shift was compared for W.", "limits": "There is no silicon channel, gate metal or fixed charge, and the layer was put at the interface by hand. The potentials have no explicit long-range electrostatics. PET-MAD's energies favour large dipoles more than r²SCAN's do, so it probably exaggerates differences between layers. The slab's free faces can set its gap. The melt's height is fixed by an assumed volume for each oxide, which the added thickness mostly repeats.", "note": "This is one small glass. Its step scatters from glass to glass by 0.6 to 1.2 V, depending on the layer, so only the mean of many is a prediction. A state's shares are as the DFT code divides it among the atoms, and another division would give other shares.", "zero_of_the_shifts": "The blank only adds HfO₂ to HfO₂, which should shift nothing, yet its vacuum step lies 0.26 ± 0.05 V from that of the stack with no layer, for an unknown cause. So the zero of these shifts is unsure by about that much, and those from the blank were mostly more negative than the measured ones.", "threshold_shift_of_all_cells_V": {"mean": -0.465, "standard_error": 0.059, "cells": 124, "mean_from_the_stack_with_no_layer": -0.196}, "r2SCAN": {"vacuum_step_hafnia_less_silica_eV": -0.947, "slab_gap_eV": 0.516, "highest_filled_state_shares": {"Si": 0.0, "O": 0.95, "Hf": 0.05, "W": 0.0, "Ce": 0.0}, "lowest_empty_state_shares": {"Si": 0.0, "O": 0.04, "Hf": 0.0, "W": 0.0, "Ce": 0.95}, "threshold_shift_V": -0.658, "largest_force_left_eV_per_angstrom": 0.045, "dopants": {"Ce": {"effective_coordination_number": 5.26, "oxygen_bond_angstrom": 2.264, "share_of_its_oxygens_on_Si": 0.52, "share_of_its_oxygens_on_Hf": 0.35}, "W": {"effective_coordination_number": 4.67, "oxygen_bond_angstrom": 1.84, "share_of_its_oxygens_on_Si": 0.18, "share_of_its_oxygens_on_Hf": 0.35}}, "Si_O_Si_bridges": 39, "oxygens_on_one_Si": 18, "O_O_bonds": 0}, "structure_from_the_learned_potentials": {"cell_angstrom": [10.5, 10.5, 30.0], "elements": "Si Si O O Si O O Si O Si Si Si O O O O Si Si O O O O Si O O O O O Si O Si O O O O O Si O Si O Si O O O O O O O O O Si O Si Si Si Si O Si O O O O O Si Si O O O O O O Si O Hf O Hf O O O O O O O O O Hf O Hf Hf O O O O O O Hf Hf O Hf Hf O O O O O O Hf Hf O Hf Hf Hf O O Hf O Hf O O Hf O Hf O O Hf Hf O Hf O O O O O O Hf O O O O Hf O Hf O O O W O O O W O O O O Ce W O O O Ce Ce O W O O O O O Ce O O O", "tags": "0110000100011010001011010101101001010110101110000001011100011110110101012221211111212112122112121111211222211121222122222222121122211122112211111111111111111111111111111111", "positions_angstrom": [[4.136, 7.156, 6.252], [7.929, 9.209, 16.207], [8.631, 10.46, 19.031], [8.192, 3.64, 8.57], [0.783, 10.255, 5.904], [3.46, 0.611, 8.936], [5.888, 6.121, 8.47], [2.22, 6.612, 10.912], [10.328, 5.417, 7.848], [1.398, 2.364, 6.397], [1.23, 7.497, 5.823], [5.938, 8.037, 11.563], [10.142, 7.597, 11.867], [1.045, 3.868, 5.973], [2.881, 2.83, 10.231], [9.166, 0.664, 8.769], [3.33, 0.616, 7.328], [4.938, 7.411, 8.867], [5.508, 7.233, 12.901], [4.761, 0.127, 6.789], [9.538, 9.705, 10.879], [5.86, 0.66, 14.039], [5.347, 4.935, 7.448], [2.957, 0.374, 11.586], [4.253, 4.158, 8.357], [3.231, 1.061, 16.769], [7.31, 9.97, 7.004], [1.002, 6.175, 9.914], [9.065, 8.141, 10.755], [4.71, 5.647, 6.132], [8.471, 3.332, 10.154], [0.608, 2.029, 7.778], [0.932, 1.259, 5.268], [1.124, 0.787, 10.022], [3.703, 7.352, 7.81], [2.425, 6.559, 12.543], [5.804, 9.42, 7.073], [7.809, 5.941, 13.423], [7.545, 6.685, 14.85], [8.168, 1.87, 6.623], [10.452, 1.536, 9.177], [9.794, 10.191, 6.5], [7.296, 2.322, 10.678], [5.268, 3.979, 10.67], [1.478, 6.276, 15.231], [0.265, 6.257, 5.379], [1.03, 7.616, 7.452], [5.348, 8.243, 6.005], [2.071, 10.156, 6.922], [5.714, 8.797, 8.576], [7.937, 3.423, 6.996], [9.958, 2.704, 10.168], [8.584, 0.428, 7.247], [2.715, 1.214, 10.23], [3.856, 4.101, 9.91], [7.964, 4.416, 12.928], [6.418, 3.913, 6.82], [10.377, 4.962, 6.286], [2.784, 7.264, 5.395], [4.881, 7.473, 10.466], [8.483, 4.458, 11.364], [8.593, 3.451, 14.084], [3.732, 5.43, 16.24], [0.256, 6.779, 8.617], [6.009, 2.852, 11.516], [7.48, 7.903, 11.076], [2.973, 2.084, 6.699], [9.465, 7.589, 9.242], [0.846, 8.879, 5.052], [7.724, 8.348, 14.838], [8.918, 4.305, 6.041], [4.5, 2.088, 16.855], [3.571, 0.204, 24.884], [10.191, 7.201, 23.42], [6.057, 1.952, 23.12], [9.011, 5.536, 20.742], [6.054, 5.451, 23.127], [0.226, 8.92, 19.336], [4.801, 5.275, 18.98], [7.084, 2.026, 19.922], [4.644, 3.667, 21.13], [10.004, 7.216, 21.383], [0.806, 8.95, 23.128], [10.109, 2.006, 19.017], [0.803, 5.452, 23.133], [5.179, 6.573, 17.364], [5.168, 0.18, 19.053], [2.278, 1.952, 24.512], [6.982, 0.804, 18.255], [8.819, 3.7, 24.889], [8.78, 1.957, 22.924], [6.609, 9.189, 17.156], [7.092, 9.315, 20.712], [3.533, 1.959, 22.928], [7.316, 4.62, 20.523], [10.19, 3.702, 23.417], [4.093, 1.871, 20.345], [5.056, 3.122, 15.759], [0.906, 3.584, 19.35], [8.949, 1.854, 20.699], [6.056, 8.951, 23.125], [0.685, 6.85, 17.812], [10.019, 3.621, 21.146], [3.531, 8.95, 22.931], [3.569, 3.701, 24.886], [8.777, 5.451, 22.932], [2.277, 5.45, 24.517], [5.243, 8.988, 20.537], [7.325, 2.689, 17.428], [9.0, 8.884, 20.692], [2.276, 8.95, 24.515], [9.016, 6.52, 17.738], [8.819, 0.204, 24.879], [8.818, 7.202, 24.89], [7.526, 8.95, 24.513], [0.636, 1.686, 15.991], [10.194, 0.202, 23.412], [6.378, 3.7, 24.938], [3.528, 5.451, 22.93], [7.528, 1.952, 24.509], [3.568, 7.201, 24.885], [4.944, 0.202, 23.414], [6.38, 0.204, 24.938], [1.128, 3.7, 24.944], [3.789, 5.513, 20.754], [7.526, 5.45, 24.515], [9.171, 8.56, 17.058], [4.491, 9.675, 17.309], [1.131, 0.203, 24.938], [1.128, 7.204, 24.948], [6.378, 7.202, 24.941], [7.014, 5.635, 17.834], [4.552, 0.205, 21.368], [4.204, 8.13, 16.113], [4.94, 3.701, 23.413], [8.78, 8.948, 22.93], [8.682, 6.113, 15.844], [2.001, 4.97, 20.194], [0.806, 1.953, 23.125], [4.94, 7.199, 23.414], [9.843, 0.197, 21.311], [6.437, 4.007, 18.899], [8.398, 7.196, 19.541], [2.264, 2.144, 19.848], [5.002, 8.136, 18.696], [4.507, 0.206, 12.961], [2.246, 8.224, 10.62], [3.579, 9.23, 13.606], [6.051, 6.392, 15.44], [1.795, 8.022, 19.026], [6.487, 3.6, 12.898], [9.752, 4.968, 18.916], [0.74, 0.152, 13.71], [2.426, 7.557, 20.57], [10.337, 0.144, 17.68], [1.74, 0.622, 15.108], [3.225, 1.223, 14.135], [4.968, 1.7, 11.826], [1.477, 9.688, 16.15], [3.84, 7.0, 14.141], [7.056, 2.367, 15.18], [5.557, 9.599, 11.872], [2.0, 5.718, 16.787], [4.715, 2.661, 18.4], [1.413, 4.117, 17.366], [8.326, 0.33, 16.235], [2.701, 9.474, 18.522], [4.928, 7.13, 21.297], [0.92, 9.366, 11.808], [5.625, 0.865, 16.637], [3.272, 5.502, 10.361], [2.983, 6.83, 18.04]]}, "structure_after_r2SCAN": {"cell_angstrom": [10.5, 10.5, 30.0], "elements": "Si Si O O Si O O Si O Si Si Si O O O O Si Si O O O O Si O O O O O Si O Si O O O O O Si O Si O Si O O O O O O O O O Si O Si Si Si Si O Si O O O O O Si Si O O O O O O Si O Hf O Hf O O O O O O O O O Hf O Hf Hf O O O O O O Hf Hf O Hf Hf O O O O O O Hf Hf O Hf Hf Hf O O Hf O Hf O O Hf O Hf O O Hf Hf O Hf O O O O O O Hf O O O O Hf O Hf O O O W O O O W O O O O Ce W O O O Ce Ce O W O O O O O Ce O O O", "tags": "0110000100011010001011010101101001010110101110000001011100011110110101012221211111212112122112121111211222211121222122222222121122211122112211111111111111111111111111111111", "positions_angstrom": [[4.136, 7.156, 6.252], [8.246, 8.97, 16.194], [8.942, 10.201, 19.031], [8.192, 3.64, 8.57], [0.783, 10.255, 5.904], [3.46, 0.611, 8.936], [5.888, 6.121, 8.47], [2.248, 6.63, 10.876], [10.328, 5.417, 7.848], [1.398, 2.364, 6.397], [1.23, 7.497, 5.823], [5.959, 8.004, 11.543], [10.154, 7.581, 11.833], [1.045, 3.868, 5.973], [2.917, 2.806, 10.258], [9.166, 0.664, 8.769], [3.33, 0.616, 7.328], [4.938, 7.411, 8.867], [5.58, 7.201, 12.895], [4.761, 0.127, 6.789], [9.523, 9.706, 10.892], [6.006, 0.641, 13.953], [5.347, 4.935, 7.448], [3.004, 0.342, 11.592], [4.253, 4.158, 8.357], [3.544, 0.776, 16.696], [7.31, 9.97, 7.004], [1.024, 6.17, 9.899], [9.071, 8.141, 10.745], [4.71, 5.647, 6.132], [8.51, 3.3, 10.121], [0.608, 2.029, 7.778], [0.932, 1.259, 5.268], [1.144, 0.765, 10.028], [3.703, 7.352, 7.81], [2.447, 6.681, 12.514], [5.804, 9.42, 7.073], [7.964, 5.868, 13.348], [7.804, 6.54, 14.812], [8.168, 1.87, 6.623], [10.473, 1.508, 9.17], [9.794, 10.191, 6.5], [7.335, 2.29, 10.649], [5.308, 3.977, 10.669], [1.698, 5.942, 15.176], [0.265, 6.257, 5.379], [1.03, 7.616, 7.452], [5.348, 8.243, 6.005], [2.071, 10.156, 6.922], [5.714, 8.797, 8.576], [7.937, 3.423, 6.996], [9.995, 2.681, 10.158], [8.584, 0.428, 7.247], [2.736, 1.193, 10.243], [3.882, 4.081, 9.92], [8.071, 4.345, 12.869], [6.418, 3.913, 6.82], [10.377, 4.962, 6.286], [2.784, 7.264, 5.395], [4.888, 7.438, 10.467], [8.542, 4.43, 11.306], [8.739, 3.359, 13.989], [4.001, 5.205, 16.128], [0.256, 6.779, 8.617], [6.067, 2.845, 11.493], [7.49, 7.882, 11.048], [2.973, 2.084, 6.699], [9.476, 7.6, 9.233], [0.846, 8.879, 5.052], [8.022, 8.192, 14.789], [8.918, 4.305, 6.041], [4.803, 1.812, 16.82], [3.95, -0.202, 24.804], [10.57, 6.796, 23.341], [6.436, 1.546, 23.04], [9.37, 5.155, 20.669], [6.434, 5.045, 23.048], [0.556, 8.588, 19.264], [5.088, 4.938, 18.896], [7.457, 1.758, 19.851], [5.023, 3.304, 21.043], [10.374, 6.827, 21.296], [1.185, 8.544, 23.048], [10.506, 1.63, 18.932], [1.182, 5.046, 23.054], [5.461, 6.258, 17.303], [5.518, -0.124, 19.0], [2.657, 1.547, 24.432], [7.301, 0.54, 18.197], [9.198, 3.295, 24.809], [9.159, 1.551, 22.845], [6.917, 8.962, 17.119], [7.438, 8.917, 20.627], [3.912, 1.553, 22.848], [7.618, 4.387, 20.468], [10.57, 3.296, 23.338], [4.442, 1.495, 20.319], [5.332, 2.894, 15.754], [1.262, 3.242, 19.294], [9.318, 1.442, 20.62], [6.435, 8.545, 23.045], [0.991, 6.515, 17.756], [10.369, 3.228, 21.047], [3.91, 8.544, 22.852], [3.948, 3.295, 24.807], [9.156, 5.045, 22.852], [2.656, 5.044, 24.437], [5.587, 8.593, 20.48], [7.631, 2.437, 17.34], [9.352, 8.5, 20.651], [2.656, 8.544, 24.436], [9.311, 6.168, 17.678], [9.199, -0.202, 24.799], [9.197, 6.796, 24.811], [7.905, 8.544, 24.433], [0.923, 1.439, 16.025], [10.573, -0.204, 23.332], [6.757, 3.294, 24.858], [3.907, 5.045, 22.851], [7.907, 1.547, 24.429], [3.947, 6.795, 24.806], [5.323, -0.204, 23.334], [6.76, -0.202, 24.858], [1.507, 3.294, 24.864], [4.122, 5.132, 20.704], [7.905, 5.044, 24.436], [9.46, 8.275, 17.039], [4.813, 9.413, 17.271], [1.51, -0.203, 24.859], [1.507, 6.798, 24.868], [6.757, 6.796, 24.861], [7.311, 5.319, 17.763], [4.921, -0.191, 21.295], [4.431, 7.892, 16.075], [5.319, 3.295, 23.333], [9.159, 8.542, 22.85], [8.96, 5.919, 15.75], [2.31, 4.66, 20.137], [1.185, 1.548, 23.045], [5.32, 6.794, 23.335], [10.234, -0.2, 21.232], [6.744, 3.719, 18.878], [8.764, 6.842, 19.469], [2.626, 1.815, 19.796], [5.33, 7.824, 18.607], [4.582, 0.223, 12.946], [2.288, 8.226, 10.523], [3.677, 9.285, 13.758], [6.334, 6.241, 15.422], [2.141, 7.699, 18.977], [6.592, 3.555, 12.876], [10.06, 4.585, 18.812], [0.95, 0.018, 13.73], [2.792, 7.251, 20.514], [10.655, -0.197, 17.652], [2.018, 0.425, 15.091], [3.366, 1.284, 14.092], [5.021, 1.696, 11.803], [1.708, 9.456, 16.125], [3.912, 6.966, 14.12], [7.317, 2.183, 15.142], [5.55, 9.556, 11.854], [2.276, 5.406, 16.724], [5.052, 2.327, 18.368], [1.797, 3.776, 17.325], [8.662, 0.079, 16.244], [3.029, 9.163, 18.468], [5.294, 6.726, 21.209], [0.95, 9.343, 11.759], [5.94, 0.616, 16.566], [3.274, 5.456, 10.424], [3.278, 6.512, 17.974]]}, "run_times": ["melt and quench of 2 cells with the learned potential PET-MAD, 64 runs (172 atoms): 3,196 to 5,453 s each on 4 vCPUs (AMD EPYC).", "r²SCAN relaxation, 128 runs (172 atoms): 432 to 8,788 s each on 16 vCPUs (AMD EPYC, Intel Xeon).", "HSE06 single point, 4 runs (172 atoms): 599 to 1,943 s each on 16 vCPUs (AMD EPYC, Intel Xeon)."]}